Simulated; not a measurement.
{"formula": "LaVI5O16", "space_group": "P2_1/c", "property": "each d shell's own U and V, and the gap and moments with them", "method": {"name": "linear response for U and V, starting from the crystal as relaxed in r²SCAN", "program": "dft", "settings": {"element": "V"}, "run_in": "PBEsol+U+V", "as_run": ["The DFT code calculated U and V by linear response in PBEsol, in the ground state's magnetic order and with no atom moved, and repeated that until they were self-consistent."], "by_quantity": ["band gap, spin moment of V: PBEsol with its own U and V"], "in_general": "U, the repulsion within a d shell, and V, that with the ligands' p shells, come from their occupations' response to shifted levels, self-consistently in PBEsol, on the ground state's structure and magnetic order. A U belongs to its functional and orbitals, here the 2+ ions'. Gaps missed measured ones by 0.7 eV on average. A 3d oxide's valence top can be falsely O p, as in LiCoO₂. The DFT code calculates the states, their responses and each U and V. Our own scripts take means, gaps and orbitals' shares from its outputs, and the middle of any V that it gives only as a range.", "caveats": ["U and V are calculated, but the orbitals on which they act were chosen here partly for giving gaps nearer to some measured ones, perhaps including this crystal's."]}, "notes": ["The DFT code calculated U and V by linear response in PBEsol, in the ground state's magnetic order and with no atom moved, and repeated that until they were self-consistent."], "values": {"mean_U_by_linear_response_in_eV": 6.78, "mean_V_to_the_ligands_by_linear_response_in_eV": 1.41, "band_gap_by_PBEsol+U+V_in_eV": 3.38, "largest_moment_of_an_atom_by_PBEsol+U+V_in_μB": 0.73, "d_share_of_the_valence-band_top_by_PBEsol+U+V_in_%": 5}, "structure": {"cell": {"a": 7.521, "b": 18.117, "c": 12.679, "beta": 124.25}, "sites": [["La", "4e", 0.0128, 0.2343, 0.2591], ["V", "4e", 0.4965, 0.5009, 0.7688], ["I", "4e", 0.0238, 0.5052, 0.2424], ["I", "4e", 0.1272, 0.6296, 0.5519], ["I", "4e", 0.3176, 0.3254, 0.1004], ["I", "4e", 0.345, 0.6634, 0.0675], ["I", "4e", 0.4631, 0.1235, 0.065], ["O", "4e", 0.0004, 0.0945, 0.2038], ["O", "4e", 0.0511, 0.1763, 0.4525], ["O", "4e", 0.1004, 0.0511, 0.8786], ["O", "4e", 0.1752, 0.6598, 0.8957], ["O", "4e", 0.2044, 0.6977, 0.4786], ["O", "4e", 0.2142, 0.6819, 0.6938], ["O", "4e", 0.2544, 0.194, 0.978], ["O", "4e", 0.2685, 0.2204, 0.7082], ["O", "4e", 0.2876, 0.0774, 0.6296], ["O", "4e", 0.3082, 0.5227, 0.2967], ["O", "4e", 0.319, 0.5639, 0.0853], ["O", "4e", 0.3134, 0.5158, 0.7976], ["O", "4e", 0.3525, 0.0879, 0.1526], ["O", "4e", 0.347, 0.686, 0.3112], ["O", "4e", 0.3636, 0.5709, 0.6148], ["O", "4e", 0.3943, 0.1673, 0.41]], "relaxed_in": "r²SCAN", "starting_structure": "a measured one from the Crystallography Open Database"}, "notes_on_the_results": {"notes": ["U: V 6.78 eV. V: V–O 1.62 eV at 1.63 Å and 1.24 eV at 2.10 Å, with 1.20 to 1.55 eV at lengths between.", "Raising the d levels of one V atom drives electrons out of its shell at 0.342 per eV with the potential held, and at 0.109 once the other electrons have responded. U is roughly the difference of those two rates' reciprocals.", "Occupations of the natural d orbitals, out of 1: V, 3.04 electrons, majority 0.99, 0.35, 0.25 × 2, 0.23 and minority 0.31, 0.21, 0.19 × 2, 0.06.", "Band gap: U and V give 3.38 eV, the same U alone gives 3.20 eV, and plain PBEsol gives 0.79 eV.", "Moments within atomic spheres, with U and V, with the same U alone and with neither, in turn: V 0.73, 0.77 and 0.64 μB.", "Within 0.3 eV of the k-mesh's band edges, the valence band is 83% O p, 5% V d and 4% I p, and the conduction band 47% I p, 27% O p, 9% V d and 16% other orbitals. Here d is counted on the 2+ ions' orbitals, and the other orbitals are all the rest, such as s bands and the other cations' empty shells. So large a U sinks the filled d levels too far: the top came out mostly O p even in oxides whose real top is a 3d shell's, such as LiCoO₂, so this can't show whether the real top is d or p.", "The valence band's top is shared by the two spins, and the conduction band's bottom has the majority spin, by 0.06 eV."]}, "run_times": {"this_calculation": ["PBEsol+U+V self-consistent Hubbard parameters by DFPT with ground states and bands (92 atoms, 2 k-points, 2-point q-mesh, spin-polarised): 2.3 h on 60 vCPUs (AMD EPYC)."]}}